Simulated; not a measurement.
{"property": "capture of carriers at a defect's level", "host": "wurtzite AlN", "formula": "AlN", "space_group": "P6_3mc", "defect": "Be on a site of Al next to a vacancy of Al", "symbol": "Be_Al–v_Al", "level": "(-1/-2)", "series": ["Capture at the levels of Be_Al–v_Al in wurtzite AlN", "Capture at the (-1/-2) level of Be_Al in wurtzite AlN, alone and with a neighbouring defect", "Capture at the (-1/-2) level of v_Al in wurtzite AlN, alone and with a neighbouring defect"], "method": "Every value is calculated by DFT, and not measured, in our plane-wave PAW DFT code. Each is under its method's name: the screened hybrid HSE06; DD-r²SCAN, which is r²SCAN with a share of 1/ε∞ = 0.236 of unscreened exact exchange; the middle-range hybrid HISS; or plain r²SCAN, whose gap is too narrow. The cell has 160 sites, on r²SCAN's lattice, with one mean-value k-point and smooth cutoffs centred on 480 eV (HSE06 and HISS) and 510 eV (DD-r²SCAN and r²SCAN). Each charge's start came from a search of many sites, shapes and spins in r²SCAN and HSE06, on an earlier build. HSE06 relaxed those starts. To find two states that a downhill path joins, one charge's structure is then given the other charge and relaxed. Each method relaxed both states at those spins, and followed each along the line through the minima, with closed shells kept unpolarised. Lower electronic states were searched for at both minima's structures, and not at the other points. The points take a looser SCF tolerance than the default, which moved a test's energy by under 0.2 meV. Where the carrier leaves its orbital on the defect, the difference of the two curves is extended as a straight line. Levels have Kumagai and Oba's correction (Phys. Rev. B 89, 195205), and count from that method's own band edges. The ions beyond the cell are added, as a second vibration that a point charge displaces, to the relaxation energies, Huang–Rhys factors, light, barriers and cross-sections. Cross-sections follow Alkauskas, Yan and Van de Walle (Phys. Rev. B 90, 075202), on each method's anharmonic curves. All take HSE06's electron–phonon coupling with the bands within 26 meV of the edge, uncorrected for the cell's charge, and a point charge's Sommerfeld factor at HSE06's harmonic mean mass. That analysis is by our own code. There is no spin–orbit coupling, dispersion term, vibrational entropy or narrowing of the gap by vibrations.", "lab_check": {"result": "This kind missed most of the marks that were set before it was compared with measurements. Only its levels passed. The figures are HSE06's, mostly for Si, Ge and GaN, and no gate oxide or silicon nitride was checked.", "levels": "Passed in HSE06 and DD-r²SCAN, and missed in the other two. 55 of 57 were found, and missed by 0.13 eV on average (10% of the gap), and by up to 0.67. DD-r²SCAN's missed by 0.13, HISS's by 0.18 and r²SCAN's by 0.28. Differences within a host missed by 0.14 eV, which is 90% of their mean size, though those over 0.2 eV had the right sign in 93% of pairs. The only three in oxides (Ga₂O₃ and ZnO) were all about 0.4 eV too shallow (34 to 71% of their depth). HSE06's gaps of GaN and AlN are 8% too narrow, and the other hybrids' 5 to 16% too wide. Oxides' gaps may be further off.", "relaxation_energies": "Missed. 20 were too large by 0.17 eV on average (53% of the measured mean), as an offset and not a factor, and the other hybrids' were larger still. In GaN about 0.07 eV of that comes from how the measured ones are defined. Changes within a host were good to 28%, and those over 0.1 eV had the right sign in 96% of pairs. Ten phonon energies were 37% too low, largely as they leave out the ions beyond the cell.", "light": "Missed. All 16 energies were too low, by 0.45 eV on average (17%; DD-r²SCAN's missed by 12% and HISS's by 11%) and by up to 1.3 in ZnO, though changes over 0.2 eV within a host all had the right sign. Ten widths in GaN were within 11% on average, but their order was unreliable.", "cross_sections": "Missed badly. 30 of 44 got a value. The 16 that release under three times their relaxation energy were off by a median factor of 10, and by up to 10⁵. The other 14 were off by a median factor of about 6,000, and by up to 10¹⁰ or more, nearly all too low, as were all 7 at attractive centres.", "barriers": "Missed. The cross-sections' own had a value for only 11, which missed by 0.02 eV on average, or as much as their size. Of the 16 classical barriers on the curves, 8 were under 0.1 eV, and the rest were 0.12 to 2.3 eV. So a high barrier or a small cross-section here doesn't show that the real capture is slow."}, "known_error": "A random sample, of 69 levels of 25 defects, was repeated in HSE06 in a cell about twice as large, at one k-point. In gaps over 2 eV the levels moved by 0.3% of the gap on average, the relaxation energies by 1.5% of their mean and the barriers by 5% of theirs. In narrower gaps those were 1.3%, 7% and 27%, the last mostly in a few cases. Cross-sections typically moved under twofold, but at worst by over 10⁵ (in Ge). By the later, fuller set of those repeats, about one in nine distances between the minima, and one in seven Huang–Rhys factors, moved by 10% or more. Searching 26 crossings in all coordinates changed their barriers by about 20% of their mean, and lowered 5 by over 0.1 eV. In a small cell, VASP's HSE06 repeated 172 sums of the two relaxation energies to 0.3% of their mean in the wider gaps, and to 0.5% in the narrower. In one more it ended in another electronic state, and was 55% higher. A barrier that rests on an extended curve is rough. Searching 61 defects again, with three times the random moves, found a lower state at 7 of their 183 stable charges (4%).", "definitions": "Q is the mass-weighted distance along the straight line from the higher charge's minimum (x = 0) to the lower's (x = 1). A charge's relaxation energy is its energy at the other's structure above its own minimum. Its phonon energy is from the cell's curvature along Q about that minimum, and its Huang–Rhys factor counts the phonons in its relaxation. A barrier on the curves is the least classical energy at which the two states meet, with the carrier at its band's edge. Tunnelling or a crossing off the line can make a real activation energy far lower, and a repulsive centre's field adds to it. Marcus's is (released − λ)²/4λ, for the mean relaxation energy λ, where the two are within twofold. A capture is inverted if it releases more than the final charge's relaxation energy. Light's energies are vertical ones, between the level and that band's edge. They're given where they lie in the gap and both charges keep the carrier on the defect, and don't show that it glows. A width is at half height, for a Gaussian. It takes one vibration along the line for all those in the cell, and so is narrower than they would give wherever soft and stiff ones both take part. A cross-section is for direct capture by many phonons alone, into one final structure, and is the coefficient over √(3kT/m), with the density-of-states mass. It leaves out capture through excited or hydrogen-like states, other vibrations, Auger capture and light, so a real one can be far larger. The carrier is taken to be in its band, though many oxides trap holes by themselves. A host's atom between the sites, with an empty site beside it, has sometimes just swung aside by about 1 Å, with its bonds whole. A small v is a vacancy.", "notes_with_values_in_HSE06_unless_they_name_another_method": ["Some of these results are doubtful; see the notes after them."], "band_gap_eV": {"HSE06": 5.59, "DD-r²SCAN": 6.65, "HISS": 6.62, "r²SCAN": 4.91}, "level_above_valence_band_eV": {"HSE06": 2.26, "DD-r²SCAN": 2.81, "HISS": 2.74, "r²SCAN": 1.8}, "distance_between_the_minima_u½Å": {"HSE06": 1.0, "DD-r²SCAN": 1.07, "HISS": 1.11, "r²SCAN": 0.83}, "longest_move_of_an_atom_Å": {"HSE06": 0.09, "DD-r²SCAN": 0.1, "HISS": 0.1, "r²SCAN": 0.06}, "part_of_each_relaxation_energy_from_ions_beyond_the_cell_eV": 0.2, "states": [{"charge": -1, "net_spin_μB": 1, "structure_in_HSE06": "One Be lies on a 4-fold site of Al, with 4 N at 1.75 to 1.83 Å. A 4-fold site of Al is empty, 3.17 Å from the Be.", "relaxation_energy_eV": {"HSE06": 0.62, "DD-r²SCAN": 0.74, "HISS": 0.85, "r²SCAN": 0.51}, "phonon_energy_meV": {"HSE06": 62, "DD-r²SCAN": 65, "HISS": 67, "r²SCAN": 60}, "Huang_Rhys_factor": {"HSE06": 8.6, "DD-r²SCAN": 10.0, "HISS": 11.0, "r²SCAN": 6.9}}, {"charge": -2, "net_spin_μB": 0, "structure_in_HSE06": "One Be lies on a 4-fold site of Al, with 4 N at 1.74 to 1.84 Å. A 4-fold site of Al is empty, 3.16 Å from the Be.", "relaxation_energy_eV": {"HSE06": 0.64, "DD-r²SCAN": 0.79, "HISS": 0.87, "r²SCAN": 0.49}, "phonon_energy_meV": {"HSE06": 66, "DD-r²SCAN": 69, "HISS": 70, "r²SCAN": 63}, "Huang_Rhys_factor": {"HSE06": 8.5, "DD-r²SCAN": 10.0, "HISS": 11.0, "r²SCAN": 6.3}}], "electron_capture": {"reaction": "Be_Al–v_Al(-1) + e⁻ → Be_Al–v_Al(-2)", "centre": "repulsive", "energy_released_eV": {"HSE06": 3.34, "DD-r²SCAN": 3.84, "HISS": 3.88, "r²SCAN": 3.11}, "barrier_rests_on_an_extended_curve_in": "HSE06, DD-r²SCAN, HISS and r²SCAN", "barrier_on_the_curves_eV": {"HSE06": "over 2.5", "DD-r²SCAN": "over 2.5", "HISS": "over 2.5", "r²SCAN": "over 2.5"}, "Marcus's_barrier_eV": {"HSE06": "over 2.5", "DD-r²SCAN": "over 2.5", "HISS": "over 2.5", "r²SCAN": "over 2.5"}, "emitted_light_eV": {"HSE06": 2.69, "DD-r²SCAN": 3.05, "HISS": 3.01, "r²SCAN": 2.62}, "its_width_at_0_K_eV": {"HSE06": 0.46, "DD-r²SCAN": 0.56, "HISS": 0.6, "r²SCAN": 0.45}, "absorbed_light_that_frees_the_carrier_eV": {"HSE06": 3.95, "DD-r²SCAN": 4.58, "HISS": 4.72, "r²SCAN": 3.61}, "doubts_on_the_cross_section": "In HSE06 the capture releases over three times its relaxation energy, where one vibration gives far too little, and other routes usually take over.", "direct_multiphonon_cross_section_at_300_K_cm²": {"HSE06": "under 1e-24", "DD-r²SCAN": "under 1e-24", "HISS": "under 1e-24", "r²SCAN": "under 1e-24"}, "in_HSE06": {"coupling_eV_per_u½Å": 0.0078, "coupling_taken_at": "Be_Al–v_Al(-2)", "Sommerfeld_factor_at_300_K": 0.0077}}, "hole_capture": {"reaction": "Be_Al–v_Al(-2) + h⁺ → Be_Al–v_Al(-1)", "centre": "attractive", "energy_released_eV": {"HSE06": 2.26, "DD-r²SCAN": 2.81, "HISS": 2.74, "r²SCAN": 1.8}, "barrier_rests_on_an_extended_curve_in": "HSE06, DD-r²SCAN, HISS and r²SCAN", "barrier_on_the_curves_eV": {"HSE06": 1.97, "DD-r²SCAN": 2.15, "HISS": 1.38, "r²SCAN": 0.92}, "Marcus's_barrier_eV": {"HSE06": 1.05, "DD-r²SCAN": 1.35, "HISS": 1.03, "r²SCAN": 0.85}, "emitted_light_eV": {"HSE06": 1.64, "DD-r²SCAN": 2.06, "HISS": 1.89, "r²SCAN": 1.29}, "its_width_at_0_K_eV": {"HSE06": 0.48, "DD-r²SCAN": 0.5, "HISS": 0.56, "r²SCAN": 0.48}, "absorbed_light_that_frees_the_carrier_eV": {"HSE06": 2.9, "DD-r²SCAN": 3.6, "HISS": 3.61, "r²SCAN": 2.28}, "doubts_on_the_cross_section": "In HSE06 the capture releases over three times its relaxation energy, where one vibration gives far too little, and other routes usually take over. An attractive centre often captures much faster through its hydrogen-like states.", "direct_multiphonon_cross_section_at_300_K_cm²": {"HSE06": 8.4e-21, "DD-r²SCAN": 9.2e-23, "HISS": 1.8e-20, "r²SCAN": 4.7e-18}, "its_range_among_the_hybrids_in_decades": 2.3, "in_HSE06": {"coupling_eV_per_u½Å": 0.054, "coupling_taken_at": "Be_Al–v_Al(-1)", "Sommerfeld_factor_at_300_K": 32.0, "coefficient_at_300_K_cm³_per_s": 7.8e-14, "cross_section_cm²": {"150 K": 1.1e-20, "450 K": 1.3e-20}, "its_activation_energy_near_300_K_eV": 0.01}}, "agreement_between_methods": {"the_level_lies": {"in the gap's lower half": "HSE06, DD-r²SCAN, HISS and r²SCAN"}, "the_lower_barrier_on_the_curves_is": {"the hole's": "HSE06, DD-r²SCAN, HISS and r²SCAN"}, "the_electron's_capture_is": {"inverted": "HSE06, DD-r²SCAN, HISS and r²SCAN"}, "the_hole's_capture_is": {"inverted": "HSE06, DD-r²SCAN, HISS and r²SCAN"}, "range_of_λ_among_the_hybrids_as_percent_of_its_mean": 30}, "atoms_in_HSE06": {"orbital_that_takes_the_carrier": "By Löwdin's projections at x = 0.5 and one k-point, which can make like atoms differ, it has 54% on N7 (mostly p) and 20% on N5 (mostly p), and 3% on the half of the atoms that is furthest from the defect.", "bonds_and_near_distances_that_change_most_Å_from_-1_to_-2": ["N7–N5 3.322 → 3.407", "Al4–N7 1.874 → 1.795", "Al1–N7 1.883 → 1.806", "N7–Al3 1.871 → 1.805", "Al5–N9 1.909 → 1.969", "N6–N5 3.398 → 3.453", "N1–N5 3.543 → 3.582", "Al2–N5 1.836 → 1.802", "Al1–N8 1.881 → 1.913"], "shortest_distances_between_a_vacancy's_neighbours_Å": ["N–N 3.32 → 3.41 (3.07 in the perfect crystal)", "N–N 3.40 → 3.45 (3.11 in the perfect crystal)", "N–N 3.45 → 3.47 (3.07 in the perfect crystal)", "N–N 3.48 → 3.49 (3.07 in the perfect crystal)", "N–N 3.54 → 3.55 (3.11 in the perfect crystal)", "N–N 3.54 → 3.58 (3.11 in the perfect crystal)"], "columns": "atom | place at x = 0, in Å from the defect's middle | move to x = 1, in Å | moments at x = 0 and 1, in μB | Bader charges likewise", "nearest_atoms": ["Be1 | -0.78 -1.38 0.02 | 0.00 0.01 0.01 | -0.02 -0.02 | 1.72 1.72", "N1 | -1.00 0.22 -0.65 | 0.00 0.00 0.00 | -0.73 -0.73 | -1.74 -1.74", "N2 | -0.78 -1.33 1.84 | 0.00 0.00 0.00 | 0.00 0.00 | -2.48 -2.48", "N3 | 0.72 -2.20 -0.59 | 0.00 0.00 0.00 | 0.00 0.00 | -2.47 -2.47", "N4 | -2.30 -2.20 -0.59 | 0.00 0.00 0.00 | -0.05 -0.05 | -2.44 -2.44", "N5 | 0.79 3.28 -0.61 | 0.00 0.04 -0.04 | 0.15 0.01 | -2.29 -2.40", "N6 | 2.54 0.37 -0.69 | 0.01 -0.01 -0.01 | 0.70 0.71 | -1.78 -1.76", "N7 | 0.78 1.38 2.11 | 0.01 -0.02 0.02 | 0.66 0.01 | -1.82 -2.40", "Al1 | -0.81 0.42 2.43 | 0.07 0.03 0.00 | 0.02 0.00 | 2.48 2.48", "Al2 | 0.78 3.15 -2.45 | 0.00 0.02 -0.01 | 0.01 0.00 | 2.48 2.48", "Al3 | 0.78 3.22 2.44 | 0.00 -0.08 -0.01 | 0.02 0.00 | 2.48 2.48", "Al4 | 2.37 0.46 2.47 | -0.06 0.03 0.01 | 0.03 0.00 | 2.48 2.48", "N8 | -2.34 1.38 1.88 | 0.00 0.00 0.01 | 0.00 0.00 | -2.49 -2.49", "Al5 | 0.78 1.38 4.93 | 0.00 -0.01 -0.09 | 0.01 0.00 | 2.48 2.48", "N9 | 0.78 1.38 6.84 | 0.00 0.00 -0.03 | 0.00 0.00 | -2.48 -2.48"]}, "curves_in_HSE06": {"columns": "x | Q in u½Å | the cell's energy in eV above its own minimum, of Be_Al–v_Al(-1) | of Be_Al–v_Al(-2). Brackets mark a point that the curve leaves out, as one charge's electrons are changing their state there or before it, and a dash one that wasn't obtained.", "points": ["-2.40 | -2.40 | 2.591 | –", "-1.75 | -1.75 | 1.394 | –", "-1.14 | -1.14 | 0.598 | –", "-0.56 | -0.56 | 0.144 | (0.809)", "0.00 | 0.00 | 0.000 | 0.445", "0.25 | 0.25 | 0.028 | 0.271", "0.50 | 0.50 | 0.111 | 0.126", "0.75 | 0.75 | 0.243 | 0.032", "1.00 | 1.00 | 0.419 | 0.000", "1.52 | 1.52 | 0.907 | 0.151", "2.04 | 2.04 | (1.577) | 0.613", "2.55 | 2.55 | (2.524) | 1.412", "3.07 | 3.07 | – | 2.614"]}, "repeats": {"HSE06_in_72_sites_at_one_k_point": {"level_above_valence_band_eV": 2.29, "distance_u½Å": 0.96, "relaxation_energies_eV": [0.61, 0.65], "barriers_eV": {"electron": "over 2.5"}}, "HSE06_in_320_sites_at_one_k_point": {"level_above_valence_band_eV": 2.27, "distance_u½Å": 1.08, "relaxation_energies_eV": [0.62, 0.63], "barriers_eV": {"electron": "over 2.5"}, "cross_sections_at_300_K_cm²": {"electron": "under 1e-24", "hole": 2.4e-21}}}, "host_crystal": {"primitive_cell_Å": ["3.1071 0.0000 0.0000", "-1.5536 2.6908 0.0000", "0.0000 0.0000 4.9789"], "supercell_matrix": [[-4, 0, 0], [1, -2, 2], [2, 5, 0]], "nearest_image_Å": 12.4, "means_over_directions_in_r²SCAN": {"optical_permittivity": 4.24, "static_permittivity": 8.23, "mean_longitudinal_optical_phonon_meV": 113}, "masses_of_one_band_and_valley_in_HSE06": {"electron": {"density_of_states": 0.3, "harmonic_mean": 0.3}, "hole": {"density_of_states": 1.6, "harmonic_mean": 0.64}}}, "notes_on_the_results": {"notes_with_values_in_HSE06_unless_they_name_another_method": ["In the search for starts Be_Al–v_Al(-1) had another spin within 0.1 eV, so its spin is undecided.", "In r²SCAN the search's lowest Be_Al–v_Al(-1) had a net spin of 3 μB, but that method's values here are at HSE06's spin.", "Be_Al–v_Al(-1) has opposed moments, and may be a broken-symmetry stand-in for its true spin state.", "In the search for starts Be_Al–v_Al(-2) had another spin within 0.1 eV, so its spin is undecided.", "In r²SCAN the search's lowest Be_Al–v_Al(-2) had a net spin of 2 μB, but that method's values here are at HSE06's spin.", "Be_Al–v_Al(-2) has opposed moments, and may be a broken-symmetry stand-in for its true spin state.", "In the search for starts this pair at -2 lay above its separated parts at every Fermi level, so there it isn't bound, and would last only while they can't move."]}, "run_times": ["HSE06 relaxation and search for lower electronic states in our DFT code, 3 runs (159 atoms): 20 to 25 s each on one H200.", "HSE06 in our DFT code: both charges' relaxations, the points of both curves, and the searches for lower electronic states, 3 runs (71 to 319 atoms): 74 to 394 s each on one H200.", "HSE06 relaxation of the perfect supercell, and band edges in the primitive cell, in our DFT code, 3 runs (72 to 320 atoms): 11 to 24 s each on one H200.", "HSE06 electron–phonon couplings with the band edges in our DFT code, 2 runs (159 to 319 atoms): 130 to 296 s each on one H200.", "DD-r²SCAN in our DFT code: both charges' relaxations, the points of both curves, and the searches for lower electronic states (159 atoms): 169 s on one H200.", "DD-r²SCAN relaxation of the perfect supercell, and band edges in the primitive cell, in our DFT code (160 atoms): 17 s on one H200.", "HISS in our DFT code: both charges' relaxations, the points of both curves, and the searches for lower electronic states (159 atoms): 229 s on one H200.", "HISS relaxation of the perfect supercell, and band edges in the primitive cell, in our DFT code (160 atoms): 34 s on one H200.", "r²SCAN in our DFT code: both charges' relaxations, the points of both curves, and the searches for lower electronic states (159 atoms): 667 s on 32 vCPUs (AMD EPYC).", "r²SCAN relaxation of the perfect supercell, and band edges in the primitive cell, in our DFT code (160 atoms): 12 s on one H200.", "two points in the RPA on HSE06's orbitals in our DFT code, in the small cell, 2 runs (71 atoms): 113 to 115 s each on one H200."]}